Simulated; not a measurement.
{"material": "amorphous SiO₂/largely crystalline HfO₂ with an oxide layer of 50% Sn and 50% Sr", "family": "dipole layers between amorphous silica and largely crystalline hafnia", "design": {"dopant": "Sr", "codopant": "Sn", "share": 50}, "added_cations_1e14_per_cm2": {"Sn": 3.63, "Sr": 3.63}, "method": "Learned potentials made this structure. NEP89 quenched the two films, and PET-MAD relaxed them, and then, with every mass set to 25 u, melted the middle of the stack at 5000 K, held it at 3200 K for 4.5 ps, cooled it to 1400 K in 9 ps and then to 100 K, and relaxed it. r²SCAN at 500 eV (PAW, Γ point, dipole correction) then relaxed it for up to 12 steps, towards 0.12 eV/Å. Atoms tagged 0 stayed where the potentials put them, and those tagged 2 moved as one body. The undoped stacks' and crystalline oxides' values were calculated beforehand in the DFT code, with the same PAW files. A threshold shift is the vacuum step of a blank, which is the same stack with a layer of HfO₂, less this stack's.", "check_against_measurements": "This method missed its check: for six elements, differences between mean shifts were 0.32 V off, where 0.25 was allowed and predicting no change gives 0.44. That supports a large change's direction, and not its size. The other quantities are unchecked. No measured shift was compared for Sn. Measured with Sr alone, in other stacks: the most negative of five caps of unknown dose (Kirsch et al., Applied Physics Letters, 2008), whose shifts were 0.25 to 0.6 V in size (Sivasubramani et al., VLSI Symposium 2007).", "limits": "There is no silicon channel, gate metal or fixed charge, and the layer was put at the interface by hand. The potentials have no explicit long-range electrostatics. PET-MAD's energies favour large dipoles more than r²SCAN's do, so it probably exaggerates differences between layers. The slab's free faces can set its gap. The melt's height is fixed by an assumed volume for each oxide, which the added thickness mostly repeats.", "note": "This is one small glass. Its step scatters from glass to glass by 0.6 to 1.2 V, depending on the layer, so only the mean of many is a prediction. A state's shares are as the DFT code divides it among the atoms, and another division would give other shares.", "zero_of_the_shifts": "The blank only adds HfO₂ to HfO₂, which should shift nothing, yet its vacuum step lies 0.26 ± 0.05 V from that of the stack with no layer, for an unknown cause. So the zero of these shifts is unsure by about that much, and those from the blank were mostly more negative than the measured ones.", "threshold_shift_of_all_cells_V": {"mean": -0.624, "standard_error": 0.077, "cells": 123, "mean_from_the_stack_with_no_layer": -0.378}, "r2SCAN": {"vacuum_step_hafnia_less_silica_eV": -0.341, "slab_gap_eV": 3.364, "highest_filled_state_shares": {"O": 0.95, "Si": 0.0, "Hf": 0.05, "Sr": 0.0, "Sn": 0.0}, "lowest_empty_state_shares": {"O": 0.6, "Si": 0.05, "Hf": 0.06, "Sr": 0.03, "Sn": 0.26}, "threshold_shift_V": -1.218, "largest_force_left_eV_per_angstrom": 0.059, "dopants": {"Sn": {"effective_coordination_number": 5.2, "oxygen_bond_angstrom": 2.046, "share_of_its_oxygens_on_Si": 0.42, "share_of_its_oxygens_on_Hf": 0.53}, "Sr": {"effective_coordination_number": 6.11, "oxygen_bond_angstrom": 2.57, "share_of_its_oxygens_on_Si": 0.36, "share_of_its_oxygens_on_Hf": 0.61}}, "Si_O_Si_bridges": 44, "oxygens_on_one_Si": 8, "O_O_bonds": 0}, "structure_from_the_learned_potentials": {"cell_angstrom": [10.5, 10.5, 29.0], "elements": "O O Si O O O O Si Si O O Si O O O Si O O Si Si Si O O Si O O O Si O O Si Si O O O O O Si Si O O O Si Si O O Si O O Si O O O O O O O O O Si O Si Si O O O O Si Si O O Si O Hf O Hf O Hf Hf O O Hf Hf O O O O Hf O O O O O O O Hf O Hf O Hf O Hf O O Hf O O Hf O O O Hf O Hf O O O O O Hf O O O Hf O O O O Hf Hf O Hf Hf Hf O O O Hf O O O O O Hf O O Sr O O Sn Sr Sn Sn Sr O O O Sr O Sn O O O O", "tags": "01110100010100111001001000001100110001001010111011101010000110101111011111221112112122221122211211111212211122222222111112111212122112122221122211111111111111111111", "positions_angstrom": [[2.293, 9.936, 7.084], [7.703, 0.779, 10.043], [8.538, 8.679, 12.265], [3.643, 3.557, 10.76], [10.026, 10.475, 7.289], [9.478, 9.398, 13.364], [7.614, 9.796, 5.98], [3.198, 8.731, 6.489], [0.568, 2.601, 8.557], [2.656, 6.723, 13.173], [9.346, 1.275, 5.192], [5.814, 8.917, 11.302], [1.461, 1.271, 8.564], [9.196, 4.045, 5.323], [6.561, 2.053, 16.731], [6.353, 6.297, 9.71], [8.245, 7.18, 12.731], [6.15, 9.936, 8.136], [1.002, 10.329, 7.983], [7.584, 4.275, 11.544], [3.392, 6.002, 7.366], [3.493, 7.612, 7.642], [7.826, 4.713, 13.099], [0.441, 7.893, 5.689], [5.853, 1.203, 6.174], [0.282, 7.858, 7.331], [1.754, 5.787, 7.432], [6.083, 5.442, 6.631], [6.356, 7.85, 10.161], [5.336, 10.299, 10.503], [0.398, 6.431, 8.141], [9.341, 2.633, 6.113], [5.084, 5.669, 10.508], [7.59, 5.442, 10.401], [2.081, 8.043, 5.417], [0.166, 2.857, 7.015], [4.703, 9.292, 6.008], [2.844, 4.453, 9.659], [6.062, 10.117, 6.519], [10.09, 9.16, 5.108], [3.936, 2.8, 15.962], [6.029, 2.026, 8.635], [1.75, 6.444, 11.863], [9.2, 10.286, 5.884], [0.866, 9.429, 9.345], [1.437, 3.788, 9.222], [9.506, 0.554, 13.398], [9.614, 5.577, 7.545], [8.206, 1.109, 14.211], [4.81, 4.417, 11.505], [9.781, 2.181, 9.382], [6.267, 6.156, 8.074], [0.51, 5.625, 12.543], [4.55, 5.86, 6.164], [9.298, 8.658, 10.834], [10.116, 6.56, 5.177], [7.469, 5.895, 5.858], [5.995, 3.833, 6.635], [8.076, 2.392, 7.092], [6.263, 0.535, 9.347], [7.127, 9.422, 12.126], [9.087, 5.544, 5.969], [8.893, 1.703, 10.61], [3.85, 4.76, 8.335], [9.595, 0.888, 11.801], [1.305, 8.017, 11.519], [2.417, 5.78, 10.543], [0.259, 8.313, 10.298], [6.465, 2.39, 7.117], [8.617, 3.128, 11.285], [0.182, 6.803, 9.661], [7.947, 6.142, 13.911], [4.784, 7.443, 18.131], [8.298, 5.671, 19.515], [4.713, 0.629, 21.883], [8.205, 1.891, 23.462], [9.868, 5.545, 17.976], [9.894, 3.514, 17.84], [3.686, 1.054, 16.872], [6.451, 3.042, 23.89], [6.323, 4.92, 20.071], [4.327, 5.95, 19.571], [9.951, 4.476, 22.359], [1.343, 3.851, 18.3], [4.712, 5.879, 21.877], [9.958, 0.6, 23.836], [1.201, 0.634, 21.878], [4.707, 7.138, 23.459], [9.721, 2.09, 19.256], [3.726, 5.767, 15.63], [9.96, 8.292, 23.889], [8.208, 8.607, 22.075], [4.709, 8.606, 22.07], [6.402, 9.641, 20.131], [7.938, 10.363, 18.151], [4.705, 1.891, 23.462], [9.963, 4.62, 20.284], [4.866, 0.432, 19.798], [6.992, 9.26, 16.167], [6.427, 8.779, 17.999], [2.921, 4.605, 20.274], [1.202, 1.891, 23.46], [6.142, 3.494, 11.576], [1.202, 3.358, 22.069], [1.204, 7.142, 23.455], [1.814, 8.827, 17.789], [4.047, 8.308, 15.105], [1.406, 8.753, 19.704], [6.461, 0.6, 23.833], [4.704, 3.353, 22.067], [2.954, 5.849, 23.821], [9.957, 9.728, 22.362], [8.2, 5.884, 21.878], [2.953, 4.472, 22.356], [8.202, 3.357, 22.071], [1.196, 5.882, 21.875], [4.8, 10.143, 17.883], [2.586, 0.159, 15.453], [4.17, 2.014, 18.746], [6.083, 3.176, 18.471], [2.692, 7.233, 20.096], [2.955, 8.289, 23.887], [7.674, 7.298, 18.578], [3.086, 7.628, 16.751], [10.079, 9.935, 20.232], [6.455, 5.849, 23.835], [2.976, 10.126, 20.238], [6.455, 8.29, 23.892], [2.859, 4.343, 16.793], [6.46, 9.724, 22.364], [8.213, 0.633, 21.88], [1.151, 5.649, 19.557], [8.49, 0.695, 19.811], [6.453, 4.476, 22.361], [1.294, 7.439, 15.516], [9.952, 3.043, 23.889], [2.955, 0.6, 23.829], [8.206, 7.139, 23.463], [2.954, 3.04, 23.887], [9.797, 10.031, 16.171], [4.646, 4.556, 18.063], [1.207, 8.608, 22.065], [9.951, 5.85, 23.831], [2.958, 9.724, 22.362], [4.606, 4.904, 13.025], [6.485, 6.281, 14.608], [1.711, 2.021, 19.875], [9.189, 6.102, 14.954], [0.473, 0.96, 13.956], [0.697, 5.844, 14.533], [2.368, 9.285, 13.541], [0.708, 0.862, 15.95], [4.573, 6.77, 13.956], [9.725, 7.798, 17.035], [1.809, 1.381, 17.534], [7.899, 4.049, 18.255], [9.621, 2.17, 16.375], [5.965, 3.552, 14.736], [1.202, 4.292, 15.588], [8.002, 0.563, 16.202], [2.468, 6.048, 17.918], [0.023, 7.331, 19.589], [4.754, 8.258, 12.334], [6.573, 1.782, 19.825]]}, "structure_after_r2SCAN": {"cell_angstrom": [10.5, 10.5, 29.0], "elements": "O O Si O O O O Si Si O O Si O O O Si O O Si Si Si O O Si O O O Si O O Si Si O O O O O Si Si O O O Si Si O O Si O O Si O O O O O O O O O Si O Si Si O O O O Si Si O O Si O Hf O Hf O Hf Hf O O Hf Hf O O O O Hf O O O O O O O Hf O Hf O Hf O Hf O O Hf O O Hf O O O Hf O Hf O O O O O Hf O O O Hf O O O O Hf Hf O Hf Hf Hf O O O Hf O O O O O Hf O O Sr O O Sn Sr Sn Sn Sr O O O Sr O Sn O O O O", "tags": "01110100010100111001001000001100110001001010111011101010000110101111011111221112112122221122211211111212211122222222111112111212122112122221122211111111111111111111", "positions_angstrom": [[2.293, 9.936, 7.084], [7.739, 0.79, 10.003], [8.674, 8.809, 12.262], [3.738, 3.601, 10.767], [10.026, 10.475, 7.289], [9.633, 9.558, 13.328], [7.614, 9.796, 5.98], [3.198, 8.731, 6.489], [0.568, 2.601, 8.557], [2.821, 6.841, 13.148], [9.346, 1.275, 5.192], [5.952, 8.944, 11.275], [1.461, 1.271, 8.564], [9.196, 4.045, 5.323], [6.991, 2.419, 16.585], [6.435, 6.344, 9.692], [8.446, 7.303, 12.725], [6.15, 9.936, 8.136], [1.002, 10.329, 7.983], [7.705, 4.345, 11.501], [3.392, 6.002, 7.366], [3.493, 7.612, 7.642], [8.039, 4.837, 13.012], [0.441, 7.893, 5.689], [5.853, 1.203, 6.174], [0.282, 7.858, 7.331], [1.754, 5.787, 7.432], [6.083, 5.442, 6.631], [6.509, 7.899, 10.118], [5.394, 10.312, 10.505], [0.398, 6.431, 8.141], [9.341, 2.633, 6.113], [5.163, 5.735, 10.488], [7.686, 5.473, 10.328], [2.081, 8.043, 5.417], [0.166, 2.857, 7.015], [4.703, 9.292, 6.008], [2.871, 4.453, 9.681], [6.062, 10.117, 6.519], [10.09, 9.16, 5.108], [4.349, 3.132, 15.817], [6.029, 2.026, 8.635], [1.87, 6.488, 11.899], [9.2, 10.286, 5.884], [0.941, 9.406, 9.317], [1.474, 3.76, 9.241], [9.732, 0.714, 13.274], [9.614, 5.577, 7.545], [8.465, 1.362, 14.063], [4.894, 4.495, 11.498], [9.729, 2.252, 9.3], [6.267, 6.156, 8.074], [0.687, 5.665, 12.655], [4.55, 5.86, 6.164], [9.385, 8.741, 10.806], [10.116, 6.56, 5.177], [7.469, 5.895, 5.858], [5.995, 3.833, 6.635], [8.076, 2.392, 7.092], [6.289, 0.543, 9.338], [7.238, 9.504, 12.108], [9.087, 5.544, 5.969], [8.922, 1.725, 10.559], [3.85, 4.76, 8.335], [9.744, 0.907, 11.651], [1.378, 8.033, 11.504], [2.461, 5.788, 10.552], [0.327, 8.314, 10.296], [6.465, 2.39, 7.117], [8.661, 3.123, 11.289], [0.2, 6.805, 9.66], [8.151, 6.242, 13.883], [5.187, 7.844, 17.965], [8.719, 6.069, 19.354], [5.162, 1.114, 21.738], [8.654, 2.375, 23.316], [10.3, 6.005, 17.829], [10.376, 4.006, 17.529], [4.028, 1.396, 16.71], [6.9, 3.526, 23.745], [6.765, 5.352, 19.914], [4.774, 6.368, 19.452], [10.4, 4.961, 22.214], [1.735, 4.283, 18.312], [5.162, 6.363, 21.732], [10.407, 1.085, 23.691], [1.651, 1.119, 21.733], [5.156, 7.623, 23.314], [10.12, 2.555, 18.966], [3.872, 6.029, 15.56], [10.41, 8.776, 23.743], [8.658, 9.091, 21.93], [5.159, 9.09, 21.925], [6.797, 10.1, 19.973], [8.422, 10.735, 18.038], [5.155, 2.375, 23.316], [10.378, 5.101, 20.164], [5.28, 0.925, 19.642], [7.404, 9.65, 16.084], [6.823, 9.201, 17.92], [3.383, 5.072, 20.146], [1.652, 2.376, 23.315], [6.245, 3.591, 11.585], [1.651, 3.843, 21.924], [1.654, 7.626, 23.31], [2.284, 9.294, 17.627], [4.315, 8.518, 14.969], [1.869, 9.21, 19.561], [6.911, 1.085, 23.688], [5.154, 3.837, 21.922], [3.404, 6.334, 23.676], [10.407, 10.213, 22.217], [8.65, 6.369, 21.733], [3.403, 4.956, 22.211], [8.652, 3.842, 21.926], [1.646, 6.366, 21.73], [5.212, 10.572, 17.748], [2.92, 0.571, 15.24], [4.508, 2.44, 18.546], [6.553, 3.61, 18.251], [3.149, 7.706, 19.94], [3.404, 8.773, 23.742], [8.072, 7.722, 18.48], [3.466, 7.944, 16.694], [10.56, 10.456, 20.071], [6.905, 6.334, 23.69], [3.409, 10.602, 20.088], [6.904, 8.775, 23.747], [3.264, 4.59, 16.834], [6.91, 10.209, 22.219], [8.662, 1.118, 21.735], [1.575, 6.103, 19.474], [8.95, 1.18, 19.647], [6.903, 4.96, 22.216], [1.515, 7.719, 15.446], [10.402, 3.527, 23.743], [3.404, 1.084, 23.684], [8.656, 7.623, 23.318], [3.403, 3.525, 23.742], [10.233, 10.442, 15.994], [5.068, 4.958, 17.927], [1.657, 9.093, 21.92], [10.401, 6.335, 23.686], [3.408, 10.209, 22.217], [4.713, 4.986, 13.01], [6.67, 6.356, 14.529], [2.03, 2.392, 19.715], [9.384, 6.192, 14.931], [0.724, 1.166, 13.712], [0.914, 6.045, 14.62], [2.462, 9.399, 13.563], [1.065, 1.339, 15.696], [4.759, 6.874, 13.901], [10.077, 8.291, 16.995], [2.164, 1.958, 17.264], [8.352, 4.476, 18.047], [9.938, 2.558, 16.128], [6.33, 3.489, 14.443], [1.377, 4.515, 15.759], [8.427, 0.943, 16.106], [2.896, 6.39, 17.846], [0.478, 7.813, 19.437], [4.921, 8.231, 12.268], [7.002, 2.234, 19.612]]}, "run_times": ["melt and quench of 2 cells with the learned potential PET-MAD, 64 runs (164 atoms): 2,154 to 6,388 s each on 4 vCPUs (AMD EPYC, Intel Xeon).", "r²SCAN relaxation, 127 runs (164 atoms): 113 to 1,072 s each on 16 vCPUs (AMD EPYC, Intel Xeon).", "HSE06 single point, 3 runs (164 atoms): 432 to 1,224 s each on 16 vCPUs (AMD EPYC, Intel Xeon)."]}